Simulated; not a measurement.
{"material": "Ni(111) on AlF₃(10−10) (rhombohedral trifluoride structure)", "family": "metal films on oxides and halides", "design": {"metal": "Ni(111)", "substrate": "AlF3(10-10)"}, "interface": "Ni(111) on AlF₃(10−10) (rhombohedral trifluoride structure)", "metal_structure": "fcc", "model": "A clean film on a clean face, at 0 K. It is strained to a common cell with at least six of its atoms to a layer, and never to a smaller one or a multiple of that, even where the two lattices match, so it usually meets the face at many different sites. The work of adhesion is the work to part them, or twice the metal's surface energy if that is less. The contact angle follows from it by the Young–Dupré equation.", "method": "r²SCAN+rVV10 with PAW at 450 eV, in the DFT code. The learned potential PET-MAD searched for the face's reconstruction and the film's placing, and DFT relaxed the lowest that it found, with the ceramic's lower half held and the film's outer layers rigid. There is no dipole correction. Each material's crystal and surface energy, and an insulator's band edges, were calculated once beforehand, and aren't among this design's timed runs.", "check_against_measurements": {"summary": "The work of adhesion was compared with published wetting, mostly read at second hand (Harding 1970, Ogino 1973, Li 1992, Gladkikh 2015, and others). Nearly all is of liquid drops, whose works were divided by 0.78, the median ratio of the liquids' measured tensions to the calculated surface energies. On 46 pairs, changes were 0.73 J/m² off, against 0.84 for predicting none, but changes of substrate alone were no better than predicting none, and Fe, Co and Ni on silica came out about 1 J/m² too low. So the least change is supported only for a change of metal. A single contact angle, fitted to all pairs, does better, at 0.60. Pairs that reacted in the laboratory were left out, though some are allowed here, such as Ti on MgO. The angle was not scored, and the height and the barrier are unchecked. Three pairs that were found later, on Y₂O₃ and BaTiO₃, were missed by 0.4 to 0.6 J/m², and leave those figures nearly as they are. Only 16 of the listed crystals were compared, so the rest are unchecked, as are films of Sb, Bi and compounds.", "properties": {"work of adhesion": {"bar": "missed, with an error in a change of 0.73 J/m² where at most 0.45 was allowed, and 73% of signs right where 80% were needed", "least_change_taken_as_resolved": "0.8 J/m²"}}, "failed": {"a work of adhesion's change between two substrates": "an error in a change of 0.68 J/m², against a bar of 0.45 and 0.60 for predicting no change"}}, "warnings": ["The pair was screened for reactions by a potential with no spin, which can miss this metal's."], "work_of_adhesion_J_per_m2": 0.26, "work_to_part_J_per_m2": 0.26, "work_to_part_before_sides_relax_J_per_m2": 0.31, "work_to_part_by_PET_MAD_J_per_m2": 0.14, "given_back_as_sides_relax_J_per_m2": {"film": 0.01, "ceramic": 0.04}, "contact_angle_degrees": 153, "metal_surface_energy_J_per_m2": 2.47, "ceramic_surface_energy_mean_of_both_faces_J_per_m2": 1.28, "first_layer_above_highest_ceramic_atom_angstrom": 2.32, "first_layer_to_nearest_ceramic_atom": {"Ni–F": {"least_angstrom": 2.27, "mean_angstrom": 3.16, "film_atoms": 12, "film_atoms_near_the_least": 2, "near_means_within_angstrom": 0.35}, "Ni–Al": {"least_angstrom": 3.61, "mean_angstrom": 4.18, "film_atoms": 12, "film_atoms_near_the_least": 4, "near_means_within_angstrom": 0.35}}, "in_the_top_angstrom_of_a_cell_of_the_bare_face": "2 F", "area_angstrom2": 60.0, "film_principal_strains": [-0.0192, -0.0205], "angle_as_laid_between_film_shortest_in_plane_bond_and_face_shortest_repeat_degrees": 0.0, "k_mesh": [5, 2, 1], "electron_barrier_with_HSE06_edges_eV": 2.8, "ceramic_HSE06_gap_on_its_mesh_eV": 10.71, "barrier_range_over_the_middle_atoms_eV": 0.58, "barrier_definition": "The bulk's HSE06 conduction edge, lined up on the electrostatic potential at the slab's middle atoms, less the slab's r²SCAN+rVV10 Fermi level. The range is the span of those atoms' line-ups. That span is between single sites of a thin, relaxed slab, and isn't the mean's error. In 173 test designs the innermost atoms alone moved the mean by at most about 0.25 eV.", "bulk_HSE06_and_r2SCAN_edges_seconds_on_16_CPUs": 45, "crystals": ["AlF₃ is indexed in R-3c, with a = 4.802 Å, c = 12.491 Å, as DFT relaxed it. It started from the Crystallography Open Database's entry 1000467, which PET-MAD relaxed first."], "structure_relaxed_by_PET_MAD": {"cell_angstrom": [[-1.723, 4.482, 0.0], [-11.66, -4.482, 0.0], [0.0, 0.0, 28.547]], "elements": ["F", "F", "F", "Al", "Al", "F", "F", "F", "F", "F", "F", "Al", "Al", "F", "F", "F", "F", "F", "F", "Al", "Al", "F", "F", "F", "F", "F", "F", "Al", "Al", "F", "F", "F", "F", "F", "F", "Al", "Al", "F", "F", "F", "F", "F", "F", "Al", "Al", "F", "F", "F", "Ni", "Ni", "Ni", "Ni", "Ni", "Ni", "Ni", "Ni", "Ni", "Ni", "Ni", "Ni", "Ni", "Ni", "Ni", "Ni", "Ni", "Ni", "Ni", "Ni", "Ni", "Ni", "Ni", "Ni", "Ni", "Ni", "Ni", "Ni", "Ni", "Ni", "Ni", "Ni", "Ni", "Ni", "Ni", "Ni", "Ni", "Ni", "Ni", "Ni", "Ni", "Ni", "Ni", "Ni", "Ni", "Ni", "Ni", "Ni"], "positions_angstrom": [[-9.545, -3.097, 5.5], [-5.054, 2.615, 5.503], [-7.877, 0.176, 6.797], [-4.026, -1.445, 6.904], [-11.508, 0.614, 6.903], [-1.625, 1.316, 6.797], [-11.884, -1.04, 6.922], [-5.413, -0.468, 6.921], [-6.192, 1.727, 7.905], [-10.993, -3.19, 7.902], [-3.051, -0.632, 8.058], [-0.953, 2.166, 8.077], [-6.809, -0.006, 8.078], [-10.241, 0.665, 8.059], [-7.124, -1.751, 8.369], [-2.355, 3.25, 8.37], [-1.512, 0.986, 9.309], [-8.015, 0.495, 9.309], [-11.724, -1.414, 9.477], [-7.773, -2.988, 9.477], [-1.943, -0.747, 9.477], [-5.545, -0.08, 9.477], [-4.12, 2.014, 9.749], [-9.263, -2.014, 9.749], [-10.148, 0.206, 10.606], [-3.289, -0.227, 10.605], [-7.02, -2.145, 10.954], [-4.805, 0.743, 10.824], [-10.623, -1.53, 10.823], [-2.544, 3.616, 10.954], [-11.035, -3.262, 11.05], [-6.27, 1.755, 11.045], [-5.422, -0.47, 12.003], [-11.894, -1.044, 12.002], [-4.06, 1.621, 12.243], [-11.571, -4.438, 12.295], [-7.455, 2.265, 12.292], [-9.482, -1.686, 12.242], [-8.06, 0.516, 12.466], [-1.53, 0.935, 12.478], [-2.378, 3.249, 13.511], [-7.141, -1.773, 13.511], [-10.909, -3.609, 13.61], [-8.547, -0.83, 13.38], [-2.799, 1.608, 13.387], [-6.407, 2.087, 13.606], [-3.179, 0.666, 14.678], [-9.447, -0.389, 14.68], [-4.097, 2.927, 17.065], [-4.963, 5.168, 16.99], [-6.482, 3.295, 17.048], [-7.984, 1.438, 17.054], [-7.347, 5.54, 17.051], [-8.843, 3.671, 17.055], [-10.357, 1.808, 17.067], [-11.881, -0.063, 17.049], [-11.221, 4.047, 16.989], [-12.741, 2.173, 17.052], [-2.583, 4.792, 17.053], [-3.446, 7.039, 17.054], [-2.812, 3.422, 19.05], [-3.678, 5.66, 19.034], [-5.187, 3.8, 19.035], [-6.696, 1.928, 19.05], [-6.044, 6.032, 19.034], [-7.559, 4.169, 19.049], [-9.072, 2.3, 19.051], [-10.582, 0.429, 19.036], [-9.938, 4.54, 19.037], [-11.446, 2.679, 19.035], [-12.957, 0.808, 19.05], [-13.819, 3.047, 19.048], [-1.519, 3.918, 21.046], [-2.381, 6.159, 21.046], [-3.893, 4.291, 21.046], [-5.406, 2.424, 21.046], [-4.754, 6.532, 21.046], [-6.267, 4.665, 21.046], [-7.78, 2.797, 21.046], [-9.292, 0.93, 21.046], [-8.641, 5.038, 21.046], [-10.154, 3.171, 21.046], [-11.666, 1.304, 21.046], [-12.528, 3.544, 21.046], [-4.11, 2.922, 23.047], [-4.972, 5.163, 23.047], [-6.484, 3.295, 23.047], [-7.997, 1.428, 23.047], [-7.346, 5.536, 23.047], [-8.858, 3.669, 23.047], [-10.371, 1.802, 23.047], [-11.883, -0.066, 23.047], [-11.232, 4.042, 23.047], [-12.745, 2.175, 23.047], [-2.598, 4.789, 23.047], [-3.459, 7.03, 23.047]]}, "structure_relaxed_by_DFT": {"cell_angstrom": [[-1.723, 4.482, 0.0], [-11.66, -4.482, 0.0], [0.0, 0.0, 28.547]], "elements": ["F", "F", "F", "Al", "Al", "F", "F", "F", "F", "F", "F", "Al", "Al", "F", "F", "F", "F", "F", "F", "Al", "Al", "F", "F", "F", "F", "F", "F", "Al", "Al", "F", "F", "F", "F", "F", "F", "Al", "Al", "F", "F", "F", "F", "F", "F", "Al", "Al", "F", "F", "F", "Ni", "Ni", "Ni", "Ni", "Ni", "Ni", "Ni", "Ni", "Ni", "Ni", "Ni", "Ni", "Ni", "Ni", "Ni", "Ni", "Ni", "Ni", "Ni", "Ni", "Ni", "Ni", "Ni", "Ni", "Ni", "Ni", "Ni", "Ni", "Ni", "Ni", "Ni", "Ni", "Ni", "Ni", "Ni", "Ni", "Ni", "Ni", "Ni", "Ni", "Ni", "Ni", "Ni", "Ni", "Ni", "Ni", "Ni", "Ni"], "positions_angstrom": [[-9.545, -3.097, 5.5], [-5.054, 2.615, 5.503], [-7.877, 0.176, 6.797], [-4.026, -1.445, 6.904], [-11.508, 0.614, 6.903], [-1.625, 1.316, 6.797], [-11.884, -1.04, 6.922], [-5.413, -0.468, 6.921], [-6.192, 1.727, 7.905], [-10.993, -3.19, 7.902], [-3.051, -0.632, 8.058], [-0.953, 2.166, 8.077], [-6.809, -0.006, 8.078], [-10.241, 0.665, 8.059], [-7.124, -1.751, 8.369], [-2.355, 3.25, 8.37], [-1.512, 0.986, 9.309], [-8.015, 0.495, 9.309], [-11.724, -1.414, 9.477], [-7.773, -2.988, 9.477], [-1.943, -0.747, 9.477], [-5.545, -0.08, 9.477], [-4.12, 2.014, 9.749], [-9.263, -2.014, 9.749], [-10.158, 0.205, 10.579], [-3.297, -0.234, 10.578], [-7.004, -2.174, 10.934], [-4.802, 0.743, 10.846], [-10.623, -1.529, 10.847], [-2.553, 3.646, 10.937], [-11.049, -3.253, 11.058], [-6.271, 1.742, 11.05], [-5.43, -0.485, 11.98], [-11.912, -1.039, 11.981], [-4.02, 1.596, 12.239], [-11.584, -4.437, 12.32], [-7.458, 2.256, 12.313], [-9.471, -1.64, 12.242], [-8.059, 0.516, 12.519], [-1.538, 0.923, 12.544], [-2.38, 3.23, 13.485], [-7.148, -1.765, 13.477], [-10.869, -3.604, 13.59], [-8.564, -0.826, 13.449], [-2.817, 1.587, 13.465], [-6.371, 2.111, 13.583], [-3.287, 0.56, 14.656], [-9.568, -0.362, 14.66], [-4.109, 2.914, 17.002], [-4.976, 5.154, 16.929], [-6.494, 3.281, 16.984], [-7.999, 1.427, 16.988], [-7.36, 5.529, 16.985], [-8.856, 3.66, 16.99], [-10.373, 1.799, 17.004], [-11.897, -0.071, 16.983], [-11.237, 4.038, 16.931], [-12.757, 2.163, 16.984], [-2.597, 4.78, 16.984], [-3.46, 7.03, 16.986], [-2.819, 3.414, 18.998], [-3.683, 5.654, 18.975], [-5.192, 3.79, 18.982], [-6.705, 1.919, 19.0], [-6.053, 6.025, 18.982], [-7.565, 4.161, 18.996], [-9.08, 2.293, 18.999], [-10.591, 0.424, 18.983], [-9.943, 4.532, 18.978], [-11.455, 2.669, 18.981], [-12.966, 0.799, 18.999], [-13.826, 3.041, 18.995], [-1.52, 3.913, 21.014], [-2.382, 6.154, 21.014], [-3.894, 4.286, 21.014], [-5.407, 2.419, 21.014], [-4.756, 6.527, 21.014], [-6.268, 4.66, 21.014], [-7.781, 2.792, 21.014], [-9.294, 0.925, 21.014], [-8.642, 5.033, 21.014], [-10.155, 3.166, 21.014], [-11.668, 1.298, 21.014], [-12.529, 3.539, 21.014], [-4.111, 2.917, 23.015], [-4.973, 5.158, 23.015], [-6.485, 3.29, 23.015], [-7.998, 1.423, 23.015], [-7.347, 5.531, 23.015], [-8.859, 3.664, 23.015], [-10.372, 1.796, 23.015], [-11.884, -0.071, 23.015], [-11.233, 4.037, 23.015], [-12.746, 2.17, 23.015], [-2.599, 4.784, 23.015], [-3.46, 7.025, 23.015]]}, "run_times": ["search of a film's placings with PET-MAD (96 atoms): 56 s on 16 vCPUs (Intel Xeon).", "r²SCAN+rVV10 relaxation of a slab, 5 runs (48 to 96 atoms): 64 to 840 s each on 16 vCPUs (AMD EPYC).", "r²SCAN+rVV10 levels of a slab (96 atoms): 174 s on 16 vCPUs (AMD EPYC)."]}